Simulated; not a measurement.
{"formula": "NbPdB", "space_group": "Cmcm", "property": "plasma frequency and Fermi velocity", "method": {"name": "r²SCAN", "program": "The DFT code and BoltzTraP2 26.3.1", "known_error": "In our tests on 28 metals, its plasma frequencies missed the measured ones by 13% in the median and were mostly too high, most of all in the magnets Fe and FeSn, at 1.7 and 2.6 times the measured."}, "notes": ["BoltzTraP2 interpolated the bands from 450 irreducible k-points. The sums over the Fermi surface are at 300 K, without spin–orbit coupling. The plasma frequency is Drude's, unscreened. All electrons are taken to have one mean free path λ, which isn't calculated. Correlations that make electrons heavier are left out."], "structure": {"cell": {"a": 3.387, "b": 14.231, "c": 3.107}, "sites": [["Nb", "4c", 0, 0.0903, 0.25], ["Pd", "4c", 0, 0.3025, 0.25], ["B", "4c", 0, 0.4696, 0.25]], "relaxed_in": "r²SCAN", "starting_structure": "a calculated one, made by putting other elements into a structure from the Materials Project or the Crystallography Open Database and relaxing it with the learned potential PET-OMat"}, "values": {"plasma_frequency_eV": 4.39, "rms_fermi_velocity_1e5_m_per_s": 4.43, "resistivity_times_mean_free_path_1e-16_ohm_m2": 12.5, "lowest_plasma_frequency_eV": 2.86, "highest_plasma_frequency_eV": 5.08, "resistivity_times_mean_free_path_along_best_axis_1e-16_ohm_m2": 9.74, "resistivity_times_mean_free_path_along_worst_axis_1e-16_ohm_m2": 24.4}, "ground_state": {"method": "r²SCAN", "program": "dft", "energy_above_hull_meV_per_atom": 0, "magnetic_order": "none"}, "notes_on_the_results": {"notes": ["The plasma frequency is 5.08 eV along c, 4.89 along a and 2.86 along b, with a root mean square of 4.39. On their own k-mesh, these sums have 0.47 states per eV and atom at the Fermi level.", "The resistivity times λ is 9.74 × 10⁻¹⁶ Ω m² along c, 10.3 along a and 24.4 along b, with a harmonic mean of 12.5."]}, "run_times": {"this_property": ["r²SCAN single point with band energies, 2 runs (6 atoms, 576 k-points): 13 s (bands at 194 k-points) and 18 s (bands at 320 k-points) on 4 vCPUs (AMD EPYC).", "r²SCAN single point with band energies (6 atoms, 576 k-points, bands at 450 k-points): 8 s on 16 vCPUs (AMD EPYC).", "BoltzTraP2, band interpolation and Boltzmann transport, 2 runs (6 atoms, 4 bands): 6 s (194 irreducible k-points) and 6 s (450 irreducible k-points) on 4 vCPUs (Intel Xeon).", "Together these used 5.0 vCPU-minutes."]}}